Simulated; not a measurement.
{"formula": "Sr3MgSb2O9", "space_group": "P-3m1", "property": "Mössbauer parameters", "of": {"nucleus": "121Sb"}, "method": {"name": "r²SCAN", "program": "dft", "known_error": "In our tests its isomer shifts missed 16 measured ones by 0.5 mm/s on average, and its quadrupole couplings missed 83 measured ones of various elements, three of them Sb's, by 10% in the median."}, "notes": ["The parameters are for atoms at rest. Velocities are for the γ ray of 37.13 keV. The coupling is eQVzz, for the ground level's tabulated quadrupole moment Q of −543 mb (Stone, IAEA, INDC(NDS)-0833, 2021).", "The isomer shift is against InSb, from the density at the nucleus by a straight line that is fitted to the measured shifts of 16 sites. In our tests that line put InSb itself at +0.47 mm/s, and not at zero. How well it ranks similar crystals hasn't been tested.", "Spin–orbit coupling is left out, which can move the gradients at and beside Sb. In our tests it moved some heavy elements' by next to nothing, and Bi's in Bi₂Se₃ by over half.", "The remaining notes are on the crystal's structure and ground state.", "The gap in r²SCAN is typically 20 to 30% too narrow, by our tests."], "structure": {"cell": {"a": 5.638, "c": 6.935}, "sites": [["Sr", "1a", 0, 0, 0], ["Sr", "2d", "1/3", "2/3", 0.3481], ["Mg", "1b", 0, 0, 0.5], ["Sb", "2d", "1/3", "2/3", 0.8264], ["O", "3e", 0.5, 0, 0], ["O", "6i", 0.1687, 0.8313, 0.674]], "relaxed_in": "r²SCAN", "starting_structure": "a calculated one from the Alexandria database"}, "values": {"sites": {"Sb": {"isomer_shift_mm_per_s": 8.59, "quadrupole_coupling_mm_per_s": -2.27, "Vzz_1e21_V_per_m2": 5.18, "asymmetry": 0, "Vzz_axis": "along c"}}}, "ground_state": {"method": "r²SCAN", "program": "dft", "energy_above_hull_meV_per_atom": 0, "magnetic_order": "none"}, "notes_on_the_results": {"notes": ["By Löwdin's projections, Sb's valence shell holds 0.89 s and 1.79 p electrons, of which the p orbital along the axis of Vzz holds 0.59 electrons, and the two across it 0.60 each on average. These counts move charge from anions to cations, so they compare only between sites with like neighbours, and to about 0.03 electron. In our tests an imbalance of under 0.2 electron followed the gradient poorly. In a few test crystals an s electron was worth about −19 mm/s of shift, and a p electron +1."]}, "run_times": {"this_property": ["r²SCAN single point with electric field gradients (15 atoms, 288 k-points): 12 s on 4 vCPUs (AMD EPYC).", "r²SCAN single point (15 atoms, 288 k-points): 15 s on 4 vCPUs (AMD EPYC).", "Together these used 1.8 vCPU-minutes."]}}